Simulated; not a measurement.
{"formula": "BaMnP", "space_group": "P4/nmm", "property": "magnetic ground state among collinear orders", "method": {"name": "r²SCAN+rVV10", "program": "dft", "known_error": "On metals of V to Ni other than oxides and halides in our tests, it told rightly whether a magnet has a net moment or is an antiferromagnet in 82 of 96, made strong magnets' net moments 14% too large on average, and gave moments to 13 of 22 that have no magnetic order. Its competing phases and elements may have used any of our builds. Put on one zero, their energies agreed within 0.13 meV per atom in nine of ten, but about one magnetic run in fifty ended in another state."}, "notes": ["The moments are spins alone, and a site's is that within a sphere whose radius is about 0.4 of its atom's shortest bond.", "Plain r²SCAN's moments in the antiferromagnetic metals that we tested were about right where the measured ones are large, but 1 to 2 μB too high where those are about 2 μB or less. Plain r²SCAN also gives moments, small or large, to many metals that have no magnetic order.", "r²SCAN's large moments on Mn made several metals' volumes over 5% too large in our tests."], "caution": "Some of these results are doubtful; see the notes after them.", "values": {"magnetic_order": "antiferromagnetic", "kind_of_order_is_decided_in_this_method": true, "net_moment_μB_per_formula_unit": 0.0, "site_moments_μB": {"Mn": [3.62, -3.62]}, "list_of_orders": [{"order": "the ground state's order (spins opposed in all of the Mn–Mn pairs at 2.87 Å and none at 10.00 Å)", "energy_meV_per_magnetic_atom": -358}, {"order": "spins opposed in all of the Mn–Mn pairs at 2.87 Å and all at 10.00 Å", "energy_meV_per_magnetic_atom": -316}, {"order": "spins opposed in half of the Mn–Mn pairs at 2.87 Å and none at 10.00 Å", "energy_meV_per_magnetic_atom": -204}, {"order": "spins opposed in half of the Mn–Mn pairs at 2.87 Å and all at 10.00 Å", "energy_meV_per_magnetic_atom": -201}, {"order": "parallel spins", "energy_meV_per_magnetic_atom": 0}]}, "structure": {"origin_choice": 2, "cell": {"a": 4.055, "c": 10.001}, "sites": [["Ba", "2c", 0.25, 0.25, 0.299], ["Mn", "2a", 0.75, 0.25, 0], ["P", "2c", 0.25, 0.25, 0.8627]], "relaxed_in": "r²SCAN+rVV10", "starting_structure": "a calculated one from the Alexandria database"}, "ground_state": {"method": "r²SCAN+rVV10", "program": "dft", "energy_above_hull_meV_per_atom": 41}, "notes_on_the_results": {"notes": ["By their coarse meshes of k-points, the list's energies can be several meV off.", "Spins are opposed in all of the Mn–Mn pairs at 2.87 Å and in none at 4.05 Å. The spins form alternating (100) layers, 2.0 Å apart.", "This is the lowest state found from 24 collinear starts. The list's distances and energies, per Mn, are from rougher runs with fewer k-points, on one structure close to the final one. With the two compared states relaxed and with the full k-points, this state lies 312 meV per Mn below parallel spins. The list leaves out further states, from +36 up."]}}